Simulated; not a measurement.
{"formula": "YFe2O4", "space_group": "C2/m", "property": "relaxed structure and formation energy", "method": {"name": "r²SCAN+U (U = 2.5 eV on Fe)", "program": "dft", "known_error": "On oxides and halides with a U in our tests, it missed measured formation enthalpies by 0.03 eV per atom and volumes by 1% on average. Its competing phases and elements may have used one too. Put on one zero, their energies agreed within 0.13 meV per atom in nine of ten, but about one magnetic run in fifty ended in another state."}, "notes": ["A learned potential took the relaxation's first steps, and DFT finished it. No distortion of lower symmetry was looked for, except any that an order of spins or orbitals brings, so the crystal may be unstable against one.", "The hull is built from a list of measured and predicted phases of these elements, in the same method. Most of those were relaxed by a learned potential and then loosely by DFT, which in a few left the potential's cell as it was.", "The energies of the metals with a U, and of O₂, F₂ and Cl₂, each have a shift that is fitted to measured formation enthalpies.", "The states at the Fermi level are averaged over about 0.1 eV.", "A label such as O1 counts that element's sites, in the structure's order.", "The formation energy is relative to hcp Y (ferromagnetic in r²SCAN, unlike the real metal; the moments lower that metal by about 40 meV per Y atom), Fe's fitted energy and O₂'s fitted energy.", "A real form can lie above another if it is made at high pressure or temperature. DFT can also misrank two forms, as r²SCAN puts rutile above anatase, and hcp Co above bcc.", "r²SCAN+U can choose the wrong magnetic order, or give one to a crystal that really has none.", "With a U, an order of the d orbitals can distort a crystal far more than it really does."], "caution": "Some of these results are doubtful; see the notes after them.", "values": {"formation_energy_eV_per_atom": -2.4, "energy_above_hull_meV_per_atom": 62, "band_gap_eV": 0.0, "states_at_fermi_level_per_eV_per_atom": 0.16, "unenhanced_sommerfeld_coefficient_mJ_per_K2_per_mol_of_atoms": 0.38, "density_g_per_cm3": 4.97, "volume_Å3_per_atom": 12.62, "magnetic_order": "antiferromagnetic", "kind_of_order_is_decided_in_this_method": true, "net_moment_μB_per_formula_unit": 0.0, "dimensions_of_bonding": 3, "is_polar": false, "nearest_neighbours_Å": {"Fe–O": 1.95, "Y–O": 2.28}, "neighbours": {"Y": "6 O at 2.28 Å [YO₆ octahedron, angles 79 to 101°]", "Fe": "5 O at 1.95 to 2.10 Å [FeO₅ trigonal bipyramid]", "O1": "4 Fe (2 at 2.03, 1 at 2.05 and 1 at 2.10 Å)", "O2": "1 Fe at 1.95 Å and 3 Y at 2.28 Å"}, "shortest_distances_of_other_pairs_Å": {"Fe–Fe": 3.05, "Y–Y": 3.51, "Y–Fe": 3.61}, "lowest_mixture_of_other_formulas": [{"formula": "YFeO3", "space_group": "Pnma", "share_of_atoms": 0.714, "formation_energy_eV_per_atom": -2.871, "structure_is_from": "the Materials Project"}, {"formula": "Fe3O4", "space_group": "Imma", "share_of_atoms": 0.25, "formation_energy_eV_per_atom": -1.65, "structure_is_from": "the Materials Project"}, {"formula": "Fe", "share_of_atoms": 0.036}], "energy_above_that_mixture_meV_per_atom": 62}, "structure": {"cell": {"a": 6.093, "b": 3.51, "c": 8.498, "beta": 103.59}, "sites": [["Y", "2a", 0, 0, 0], ["Fe", "4i", 0.2144, 0, 0.6389], ["O", "4i", 0.129, 0, 0.3845], ["O", "4i", 0.2923, 0, 0.8749]], "relaxed_in": "r²SCAN+U (U = 2.5 eV on Fe)", "before_relaxation": {"source": "a calculated one from the Materials Project", "space_group": "R-3m", "cell": {"a": 3.501, "c": 24.588}, "sites": [["Y", "3a", 0, 0, 0], ["Fe", "6c", 0, 0, 0.2122], ["O", "6c", 0, 0, 0.1272], ["O", "6c", 0, 0, 0.2913]]}}, "notes_on_the_results": {"notes": ["The crystal's structure is within 0.1 Å of space group R-3m.", "The crystal's relaxation began in space group R-3m with 7 atoms in the primitive cell, and didn't keep that symmetry.", "Through its 6 O, Y shares edges with 6 Y, and corners with 6 Fe. Through its 5 O, Fe shares edges with 3 Fe, and corners with 3 Y and 6 Fe (Fe–O–Fe 119 to 120°).", "Another structure of this formula, one from the Materials Project in space group P2_1/m, lies 27 meV per atom below the crystal. That structure has a formation energy of −2.427 eV per atom and 12.6 Å³ per atom, and is listed with 14 atoms in its primitive cell. On its own mesh of k-points, that structure's gap is 1.4 eV in r²SCAN+U (a full calculation may find another magnetic order, and a gap that differs by about 1 eV).", "The relaxed crystal is itself among the listed phases, one from the Materials Project, and the Materials Project or the COD lists a sample in its space group.", "The lowest calculated mixture of competing phases rests on the fitted energy of Fe, with which that metal's compounds are usually off by 0.1 eV for each of its atoms, and seldom by over 0.3. Alloys and other metal-rich compounds of Fe are left out in r²SCAN+U, and one of them might lower the mixture.", "Occupations of the d shells' natural orbitals, out of 1 for each spin, with U = 2.5 eV on Fe: Fe, majority 1.00 × 2, 0.99 × 3 and minority 0.60, 0.21, 0.10, 0.07, 0.06.", "The electrons with a U may settle in several states, and this is the lowest that a search found in this cell. The orbitals with a U have less symmetry than the starting structure, and the atoms were free to follow.", "Its electrons could fill whole bands, but these overlap the next by at least 1.01 eV.", "The crystal comes out as a metal with its U, which suits insulators: a U favours moments, and an order of charges or orbitals that would open a gap can be missed."]}, "run_times": {"relaxation_and_ground_state": ["r²SCAN+U single point, 3 runs (spin-polarised): from 11 s (7 atoms, 121 k-points) to 24 s (7 atoms, 120 k-points) on 4 vCPUs (AMD EPYC), summing to 47 s.", "r²SCAN+U single point (14 atoms, 150 k-points, spin-polarised, light settings): 3.0 min on 16 vCPUs (AMD EPYC).", "r²SCAN+U search for the lowest filling of the orbitals, 3 runs (spin-polarised, light settings): from 59 s (14 atoms, 15 k-points) to 90 s (7 atoms, 32 k-points) on 4 vCPUs (AMD EPYC), summing to 3.5 min.", "r²SCAN+U single point, 10 runs: from 5 s (7 atoms, 288 k-points, light settings) to 14 s (7 atoms, 120 k-points, spin-polarised) on 4 vCPUs (AMD EPYC), summing to 86 s.", "r²SCAN+U single point, 9 runs (spin-polarised): from 7 s (14 atoms, 144 k-points, light settings) to 45 s (14 atoms, 576 k-points) on 16 vCPUs (AMD EPYC), summing to 2.5 min.", "r²SCAN+U relaxation, 7 runs (spin-polarised): from 16 s (7 atoms, 512 k-points, 6 steps) to 38 s (14 atoms, 490 k-points, 6 steps) on 16 vCPUs (AMD EPYC), summing to 2.9 min.", "r²SCAN+U single point with band energies (14 atoms, 576 k-points, bands at 341 k-points, spin-polarised): 38 s on 16 vCPUs (AMD EPYC).", "Together these used 2.8 vCPU-hours."]}}